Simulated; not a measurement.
{"formula": "La3Co2Ga3", "space_group": "C2/m", "property": "Bader charges", "method": {"name": "r²SCAN, with Bader's analysis of the density", "program": "our DFT code", "known_error": "In our tests on over 100 crystals, our DFT code's and VASP's mean charges of an element differed by 0.01 e in the median, and by about 0.3 e at most, in perchlorates, where our DFT code's match a calculation with all the electrons."}, "notes": ["Sites are numbered by element in the order of the structure's list, and are given only where an element's atoms differ by 0.05 e or more.", "A Bader charge is not an oxidation state: in a salt it's usually smaller, and in an alloy it also counts how the atoms share the space.", "Our own script averages the atoms' charges, and gives any maximum of the density on a bond between two like atoms of a non-metal or metalloid to those atoms.", "Electrons between the atoms, as in an electride, count as an atom's unless the density has a maximum there.", "The remaining notes are on the crystal's structure and ground state.", "r²SCAN puts the magnetic metals Cr, Fe and Co too low in energy beside many of their compounds, so one that has been made can seem unstable, most of all where that element is among its competing phases."], "values": {"mean_charges_e": {"La": 1.22, "Co": -0.74, "Ga": -0.72}, "charges_of_unlike_sites_e": {"La1": 1.32, "La2": 1.17, "Ga1": -1.17, "Ga2": -0.5}, "mean_basin_volumes_Å3": {"La": 23.4, "Co": 16.2, "Ga": 24.1}}, "structure": {"cell": {"a": 16.261, "b": 4.374, "c": 4.996, "beta": 100.14}, "sites": [["La", "2a", 0, 0, 0], ["La", "4i", 0.1623, 0, 0.5678], ["Co", "4i", 0.2098, 0, 0.0677], ["Ga", "2d", 0, 0.5, 0.5], ["Ga", "4i", 0.3521, 0, 0.9514]], "relaxed_in": "r²SCAN", "starting_structure": "a calculated one from the Open Quantum Materials Database"}, "ground_state": {"method": "r²SCAN", "program": "our DFT code", "energy_above_hull_meV_per_atom": 60, "magnetic_order": "none"}, "run_times": {"this_property": ["Our DFT code, r²SCAN single point with Bader charges (8 atoms, 540 k-points): 15 s on 16 vCPUs (AMD EPYC)."]}}